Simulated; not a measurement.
{"formula": "CeMnNi4", "space_group": "F-43m", "property": "relaxed structure and formation energy", "method": {"name": "r²SCAN", "program": "dft", "known_error": "On magnetic metals in our tests, it missed measured formation enthalpies by 0.08 eV per atom and volumes by 2% on average."}, "notes": ["A learned potential took the relaxation's first steps, and DFT finished it. No distortion of lower symmetry was looked for, except any that an order of spins or orbitals brings, so the crystal may be unstable against one.", "The hull is built from a list of measured and predicted phases of these elements, in the same method. Most of those were relaxed by a learned potential and then loosely by DFT, which in a few left the potential's cell as it was.", "In our tests the cohesive energies of 22 transition metals missed by 0.4 eV per atom on average, and a compound carries its elements' errors in proportion.", "The states at the Fermi level are averaged over about 0.1 eV.", "r²SCAN leaves the 4f electron of trivalent Ce at the Fermi level, which can make an insulator a metal. A partly filled 4f shell has several states in r²SCAN, and a calculation can end in one that is up to 0.1 eV per atom above the lowest.", "r²SCAN can give a metal moments that are too large, or that the real one lacks, and can choose the wrong order.", "The moment on Ce is the spin alone, without the orbital moment, which opposes the spin and is usually larger."], "structure": {"cell": {"a": 6.913}, "sites": [["Ce", "4a", 0, 0, 0], ["Mn", "4c", 0.25, 0.25, 0.25], ["Ni", "16e", 0.6236, 0.6236, 0.6236]], "relaxed_in": "r²SCAN", "before_relaxation": {"source": "a calculated one from the Materials Project", "space_group": "F-43m", "cell": {"a": 6.934}, "sites": [["Ce", "4a", 0, 0, 0], ["Mn", "4c", 0.25, 0.25, 0.25], ["Ni", "16e", 0.6238, 0.6238, 0.6238]]}}, "values": {"formation_energy_eV_per_atom": -0.311, "energy_above_hull_meV_per_atom": 6, "cohesive_energy_eV_per_atom": 4.61, "band_gap_eV": 0.0, "states_at_fermi_level_per_eV_per_atom": 0.45, "unenhanced_sommerfeld_coefficient_mJ_per_K2_per_mol_of_atoms": 1.06, "density_g_per_cm3": 8.64, "volume_Å3_per_atom": 13.77, "magnetic_order": "ferromagnetic", "kind_of_order_is_decided_in_this_method": true, "net_moment_μB_per_formula_unit": 5.02, "dimensions_of_bonding": 3, "is_polar": false, "nearest_neighbours_Å": {"Ni–Ni": 2.42, "Mn–Ni": 2.86, "Ce–Ni": 2.87}, "neighbours": {"Ce": "12 Ni at 2.87 Å and 4 Mn at 2.99 Å", "Mn": "12 Ni at 2.86 Å and 4 Ce at 2.99 Å", "Ni": "6 Ni (3 at 2.42 and 3 at 2.47 Å), 3 Mn at 2.86 Å and 3 Ce at 2.87 Å [icosahedron]"}, "lowest_mixture_of_other_formulas": [{"formula": "CeNi3", "space_group": "P6_3/mmc", "share_of_atoms": 0.667, "formation_energy_eV_per_atom": -0.329, "structure_is_from": "the Materials Project"}, {"formula": "MnNi", "space_group": "Pm-3m", "share_of_atoms": 0.333, "formation_energy_eV_per_atom": -0.292, "structure_is_from": "the Materials Project"}], "energy_above_that_mixture_meV_per_atom": 6}, "measured": ["The measured magnetic order of its Mn atoms is ferromagnetic, at 17 K, by neutron diffraction, on a powder (Dhiman et al., arXiv:cond-mat/0610451, 2006).", "The measured net moment is 4.94 μB per formula unit, at 2 K, by magnetisation measurements (quoted by Dhiman et al., arXiv:cond-mat/0610451, 2006).", "The measured Curie temperature of its Mn atoms is about 140 K, by magnetisation measurements (quoted by Dhiman et al., arXiv:cond-mat/0610451, 2006).", "A real order can be non-collinear, or repeat over a longer distance than any of the few arrangements that are calculated.", "A measured moment includes the orbital part, which a calculation without spin–orbit coupling leaves out.", "Measured: net moment 0.823 μB/atom (at 2 K, by magnetisation measurements).", "Measured: saturation moment per atom 0.8233 μB (cubic MgCu4Sn-type, 2 K, magnetization)."], "notes_on_the_results": {"notes": ["The formation energy is relative to fcc Ce, antiferromagnetic δ-Mn (lower in r²SCAN than its usual form) and ferromagnetic fcc Ni.", "Another structure of this formula, one built by analogy with a form of CeNi₄Si, in space group Cmmm, lies 4 meV per atom above the crystal, which counts as a tie, and its volume is about 3% larger.", "The relaxed crystal is itself among the listed phases, one from the Materials Project, and the Materials Project or the COD lists a sample in its space group."]}, "run_times": {"relaxation_and_ground_state": ["r²SCAN single point, 8 runs (spin-polarised): from 16 s (6 atoms, 5×5×5 k-mesh) to 2.1 min (12 atoms, 256 k-points, light settings) on 4 vCPUs (AMD EPYC), summing to 8.2 min.", "r²SCAN single point, 3 runs (spin-polarised): from 31 s (12 atoms, 500 k-points) to 1.7 min (24 atoms, 128 k-points, light settings) on 16 vCPUs (AMD EPYC), summing to 3.5 min.", "r²SCAN relaxation (6 atoms, 8×8×8 k-mesh, spin-polarised, 4 steps): 72 s on 4 vCPUs (AMD EPYC).", "r²SCAN relaxation (12 atoms, 500 k-points, spin-polarised, 6 steps): 2.1 min on 16 vCPUs (AMD EPYC).", "r²SCAN single point with band energies (6 atoms, 10×10×10 k-mesh, bands at 108 k-points, spin-polarised): 1.9 min on 4 vCPUs (AMD EPYC).", "Together these used 2.3 vCPU-hours."]}}